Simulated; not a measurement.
{"formula": "CoGa2F9", "space_group": "C2/m", "property": "orbital make-up of the electronic states", "method": {"name": "r²SCAN+U (U = 2.3 eV on Co), with Löwdin's projections of the states", "program": "our DFT code", "known_error": "In our tests on eleven compounds of Cr to Ni, VASP's U, which acts on other orbitals than our DFT code's, gave the d states 1 to 9 points more of the valence edge, in one made the lowest empty state another band's, and moved the d states' centre up by up to 0.4 eV and the anion's p down by up to 0.6 in the five where those were compared, while another choice of orbitals often changes a share by 10 to 60% of itself."}, "notes": ["Our DFT code projects the states on free atoms' orbitals, made orthogonal by Löwdin's method, and our own script averages over energy, so counts and shares are approximate.", "A shell's centre is the mean energy of the middle 80% of its filled states, over all its element's atoms, and its marks are the means around their 10% and 90% points. Its count includes its share of the bonds, so a formally empty shell has one too.", "What a shell has below the lowest energy that is counted, as in the 2s bands of N, O and F, is left out, so its count can be short.", "Energies are from the valence-band top, and states are counted down to −12 eV, or −17 for Ga 4s. A shell may have gaps between its marks, so its centre is a mean and needn't be a level. Weight in a distant band can pull a mark far out, and the centre too.", "The U lowers the filled states of the shell that it acts on and raises the empty ones, so these figures depend on its size.", "The shares of the highest filled and the lowest empty state are means over any states that are degenerate with them. Those within 0.3 eV can differ, since a flatter band nearby can outweigh that state.", "The rest of the states lies in shells that aren't named, such as most elements' outer s, or in no orbital, as between the atoms. Most metals' empty p shells aren't projected on, so their neighbours' counts and shares take in part of that weight.", "The remaining notes are on the crystal's structure and ground state.", "In our tests on five chlorides and bromides, the gap in r²SCAN with a U was up to 1.5 eV too narrow. We have tested no fluoride, whose gap may be several eV too narrow.", "r²SCAN+U can choose the wrong magnetic order, or give one to a crystal that really has none.", "With a U, an order of the d orbitals can distort a crystal far more than it really does."], "caution": "The crystal's structure or ground state is in some doubt; see the notes after the results.", "structure": {"cell": {"a": 9.239, "b": 5.349, "c": 6.539, "beta": 90.27}, "sites": [["Co", "2a", 0, 0, 0], ["Ga", "4i", 0.3324, 0, 0.3348], ["F", "2d", 0, 0.5, 0.5], ["F", "4f", 0.25, 0.25, 0.5], ["F", "4i", 0.1554, 0, 0.1797], ["F", "8j", 0.0939, 0.2539, 0.8373]], "relaxed_in": "r²SCAN+U (U = 2.3 eV on Co)", "starting_structure": "a calculated one, made by putting other elements into a structure from the Materials Project or the Crystallography Open Database and relaxing it with the learned potential PET-OMat"}, "values": {"filled_shells": {"Co 3d": {"electrons_per_atom": 6.6, "centre_eV": -4.45, "lower_mark_eV": -6.8, "upper_mark_eV": -0.7}, "Ga 4s": {"electrons_per_atom": 0.4, "centre_eV": -6.14, "lower_mark_eV": -7.2, "upper_mark_eV": -3.8}, "Ga 4p": {"electrons_per_atom": 0.5, "centre_eV": -3.61, "lower_mark_eV": -5.5, "upper_mark_eV": -1.7}, "F 2p": {"electrons_per_atom": 5.6, "centre_eV": -2.07, "lower_mark_eV": -5.0, "upper_mark_eV": -0.8}}, "shares_within_0.3_eV_of_the_valence_band_top_percent": {"F 2p": 54, "Co 3d": 45, "the rest": 1}, "shares_within_0.3_eV_of_the_conduction_band_bottom_percent": {"Co 3d": 87, "F 2p": 12}, "shares_of_the_highest_filled_state_percent": {"F 2p": 54, "Co 3d": 45}, "shares_of_the_lowest_empty_state_percent": {"Co 3d": 88, "F 2p": 11, "Ga 4p": 1}}, "ground_state": {"method": "r²SCAN+U", "program": "our DFT code", "energy_above_hull_meV_per_atom": 37, "magnetic_order": "antiferromagnetic"}, "notes_on_the_results": {"notes": ["The remaining notes are on the crystal's structure and ground state.", "The crystal's relaxation began in space group P-3m1 with 12 atoms in the primitive cell, and didn't keep that symmetry.", "The electrons with a U may settle in several states, and this is the lowest that a search found in this cell."]}, "run_times": {"this_property": ["Our DFT code, r²SCAN+U single point with density of states (24 atoms, 60 k-points, 594-point k-mesh for the density of states, spin-polarised): 2.6 min on 16 vCPUs (AMD EPYC)."]}}